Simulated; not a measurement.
{"formula": "Ga2Al3O8", "space_group": "C2/m", "property": "surface energy and work function", "of": {"face": "(0 0 1)", "termination": "half a plane of Al, with Ga at 0.65 Å beneath it as cut"}, "method": {"name": "r²SCAN on a slab", "program": "dft", "known_error": "In our r²SCAN tests on four faces of Fe and Ni, work functions were 0.25 to 1.0 eV too low, and Fe's mean surface energy matched measurement; other magnets' are untested."}, "notes": ["The slab was started in the crystal's magnetic order, and no other was tried at the face.", "The surface stress is rough: in our test on one face of a metal, it went from 0.8 to 1.9 N/m with the mesh and the thickness.", "The cut leaves half of one plane on each side, and a face that ends in a whole plane can have very different values.", "The cut breaks 10.8 Al–O (1.88 to 1.93 Å) and 7.2 Ga–O (1.86 Å) bonds per nm², for the two new faces together.", "The slab is bare and stoichiometric. A learned potential (PET-OMat) chose its cut and starting positions, from which r²SCAN relaxed it. A reconstruction may have been missed, and no other thickness was tried.", "The remaining notes are on the crystal's structure and ground state.", "r²SCAN can give a metal moments that are too large, or that the real one lacks, and can choose the wrong order."], "caution": "Some of these results are doubtful; see the notes after them.", "values": {"surface_energy_J_per_m2": 1.12, "work_function_eV": null, "tensile_surface_stress_averaged_over_directions_N_per_m": -2.1, "outer_atoms_move_out_from_slab_middle_A": {"Al": -0.86}}, "structure": {"cell": {"a": 9.738, "b": 5.708, "c": 4.899, "beta": 111.75}, "sites": [["Ga", "4i", 0.3152, 0, 0.8567], ["Al", "2a", 0, 0, 0], ["Al", "4h", 0, 0.2595, 0.5], ["O", "4i", 0.1103, 0, 0.7439], ["O", "4i", 0.3874, 0, 0.2647], ["O", "8j", 0.1095, 0.2364, 0.2554]], "relaxed_in": "r²SCAN", "starting_structure": "a calculated one from the Alexandria database", "slab": {"atoms": 78, "thickness_A": 13.7, "surface_cell": {"a": 5.64, "b": 9.85, "gamma": 90.7}}}, "ground_state": {"method": "r²SCAN", "program": "dft", "energy_above_hull_meV_per_atom": 94, "magnetic_order": "ferromagnetic"}, "notes_on_the_results": {"notes": ["The crystal has next to no gap, but the slab has one of 0.23 eV, and its Fermi level is taken at the middle of that. So its levels are unreliable, and aren't given as values.", "Relaxing forms new Al–O bonds of 1.70 Å in place of severed ones.", "It moves Al atoms by up to 1.6 Å, so the values are of a face that has rearranged, and may no longer end as it was cut.", "Another cut of this face gives 1.22 J/m², as the mean of its two sides.", "The remaining notes are on the crystal's structure and ground state.", "The crystal's carriers and moments are those of holes in its anions' p bands. A functional without exact exchange spreads such holes too far, and so can a hybrid on the same symmetric structure. A real crystal would probably trap them, on single anions or in bonds between two, and not be a magnetic metal."]}, "run_times": {"this_property": ["The learned potential PET-OMat, first guess at the structure, which DFT may not use (13 atoms): 13 s on 4 vCPUs (AMD EPYC).", "The learned potential PET-OMat, screening and relaxations of candidate slabs, 4 runs: from 72 s (at most 200 atoms, 2 faces) to 4.5 min (at most 96 atoms, 12 faces) on 16 vCPUs (AMD EPYC), summing to 9.2 min.", "r²SCAN relaxation in a fixed cell, 4 runs (spin-polarised, cell with vacuum): from 1.9 min (39 atoms, 56 k-points, 6 steps) to 3.1 min (39 atoms, 49 k-points, 11 steps) on 16 vCPUs, summing to 9.4 min.", "r²SCAN single point, 8 runs (spin-polarised): from 15 s (13 atoms, 1,500 k-points) to 3.5 min (52 atoms, 80 k-points, cell with vacuum) on 16 vCPUs, summing to 17 min.", "r²SCAN single point with band energies, 2 runs (spin-polarised, cell with vacuum): 2.3 min (52 atoms, 80 k-points, bands at 29 k-points) and 3.3 min (78 atoms, 60 k-points, bands at 22 k-points) on 16 vCPUs.", "Together these used 11 vCPU-hours.", "These runs were for 4 cuts of its faces together."]}}